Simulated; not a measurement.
{"formula": "CdPaI2F6", "space_group": "Cmmm", "property": "Bader charges", "method": {"name": "r²SCAN+rVV10, with Bader's analysis of the density", "program": "our DFT code", "known_error": "In our tests on over 100 crystals, our DFT code's and VASP's mean charges of an element differed by 0.01 e in the median, and by about 0.3 e at most, in perchlorates, where our DFT code's match a calculation with all the electrons."}, "notes": ["Sites are numbered by element in the order of the structure's list, and are given only where an element's atoms differ by 0.05 e or more.", "A Bader charge is not an oxidation state: in a salt it's usually smaller, and in an alloy it also counts how the atoms share the space.", "Our own script averages the atoms' charges, and gives any maximum of the density on a bond between two like atoms of a non-metal or metalloid to those atoms.", "Electrons between the atoms, as in an electride, count as an atom's unless the density has a maximum there.", "The values leave out spin–orbit coupling.", "The remaining notes are on the crystal's structure and ground state.", "Few compounds of Pa have been made, so a missing competing phase is likelier than usual."], "caution": "The crystal's structure or ground state is in some doubt; see the notes after the results.", "values": {"mean_charges_e": {"Cd": 1.23, "Pa": 3.28, "I": -0.14, "F": -0.7}, "charges_of_unlike_sites_e": {"F1": -0.65, "F2": -0.73}, "mean_basin_volumes_Å3": {"Cd": 16.8, "Pa": 15.9, "I": 40.9, "F": 17.2}}, "structure": {"cell": {"a": 6.339, "b": 11.086, "c": 6.511}, "sites": [["Cd", "2a", 0, 0, 0], ["Pa", "2c", 0.5, 0, 0.5], ["I", "4i", 0, 0.2483, 0], ["F", "4j", 0, 0.3165, 0.5], ["F", "8o", 0.2606, 0, 0.2665]], "relaxed_in": "r²SCAN+rVV10", "starting_structure": "a calculated one from the Alexandria database"}, "ground_state": {"method": "r²SCAN+rVV10", "program": "our DFT code", "energy_above_hull_meV_per_atom": 82, "magnetic_order": "none"}, "notes_on_the_results": {"notes": ["The basins leave out 5% of the cell, where the density is under 0.001 electrons per bohr³.", "The remaining notes are on the crystal's structure and ground state.", "In our runs, under 1% of the halogen-rich crystals that began from a measured structure were metals without moments. So the real crystal may distort, split its valences or take moments, and have a gap, though HSE06 seldom opened one in such a metal's own structure."]}, "run_times": {"this_property": ["Our DFT code, r²SCAN+rVV10 single point with Bader charges (10 atoms, 448 k-points): 9 s on 16 vCPUs (AMD EPYC)."]}}